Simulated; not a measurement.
{"material": "amorphous In₄₄Ga₃₀Zr₂₆ oxide", "nominal_atomic_percent": {"Ga": 11.41, "In": 16.73, "O": 61.98, "Zr": 9.89}, "how_its_cells_were_made": "The learned potential PET-MAD-S 1.6 cooled 6 melts of about 100 atoms (starting temperature 3600 to 4000 K) at 79 to 250 K/ps, with its pressure corrected to DFT's, to 45% of their starting temperature, and then to 300 K in a few ps. VASP, in r²SCAN+rVV10 without spin, then relaxed each glass's atoms and volume at 0 K. Springs kept the hot anions from pairing. So fast a quench leaves more disorder than a real glass has, and the composition may really crystallise or unmix.", "cell": "Number 6 of 6. One cell's values scatter about the glass's.", "atoms_in_the_cell": {"Ga": 11, "In": 17, "O": 62, "Zr": 10}, "structure": {"method": "A learned potential's quench, last relaxed in r²SCAN+rVV10 by our DFT code.", "cubic_cell_side_angstrom": 10.981, "positions_angstrom": {"Ga": [[3.7, 5.43, 1.59], [9.45, 5.21, 8.02], [0.59, 3.48, 9.89], [5.06, 6.16, 4.43], [9.83, 9.67, 3.64], [1.49, 4.27, 3.34], [1.76, 10.29, 3.65], [3.81, 5.62, 7.78], [8.3, 9.94, 0.89], [3.43, 10.58, 1.12], [7.46, 7.79, 3.36]], "In": [[0.83, 1.35, 1.56], [5.48, 7.88, 0.59], [6.86, 4.72, 1.92], [9.85, 1.94, 4.09], [2.27, 1.01, 8.07], [4.72, 10.2, 9.04], [6.85, 1.1, 3.12], [8.67, 2.21, 0.2], [2.11, 6.5, 9.95], [6.74, 5.25, 9.31], [6.1, 7.86, 6.58], [9.74, 5.75, 0.57], [1.02, 3.86, 6.44], [8.31, 9.49, 9.04], [4.64, 9.49, 3.84], [7.5, 10.75, 6.12], [6.49, 1.88, 8.41]], "O": [[3.05, 3.39, 3.78], [5.48, 4.49, 5.04], [7.93, 2.7, 3.94], [9.63, 10.28, 10.61], [5.12, 5.68, 2.67], [8.66, 8.97, 2.37], [8.23, 6.19, 2.68], [2.52, 7.0, 7.97], [10.76, 2.32, 0.06], [0.27, 0.65, 8.67], [10.97, 0.25, 3.29], [0.55, 5.0, 4.74], [1.01, 8.04, 10.98], [8.56, 4.09, 0.91], [5.13, 1.76, 4.39], [5.07, 0.08, 2.44], [8.48, 1.86, 9.2], [3.44, 3.73, 1.08], [3.86, 1.35, 0.51], [6.25, 9.55, 5.15], [7.84, 4.43, 7.59], [8.84, 5.88, 9.64], [2.95, 9.17, 2.4], [8.75, 4.79, 5.06], [9.31, 8.11, 4.74], [5.99, 3.32, 9.86], [6.73, 6.89, 4.83], [4.31, 1.25, 8.81], [2.24, 5.82, 2.66], [0.26, 3.0, 2.79], [7.83, 1.8, 6.59], [2.99, 4.65, 6.48], [5.89, 8.33, 2.56], [4.32, 9.47, 10.88], [8.07, 0.71, 1.43], [2.13, 2.68, 9.37], [10.39, 8.53, 8.78], [4.59, 9.01, 7.43], [1.58, 10.74, 0.39], [2.51, 0.78, 2.7], [10.25, 6.27, 6.77], [3.56, 4.94, 9.5], [6.2, 5.97, 0.21], [9.31, 10.51, 7.17], [5.53, 6.22, 7.85], [8.59, 0.06, 4.29], [7.17, 9.0, 10.75], [6.0, 2.82, 1.94], [0.58, 8.82, 3.31], [2.34, 9.91, 8.46], [10.71, 3.75, 8.21], [7.94, 8.23, 7.43], [10.75, 6.45, 2.25], [5.51, 2.98, 6.99], [2.95, 10.04, 5.04], [3.38, 6.96, 0.63], [6.68, 10.74, 8.3], [2.34, 2.1, 6.37], [0.62, 5.17, 10.6], [4.01, 7.44, 5.24], [10.56, 2.32, 5.98], [0.8, 8.89, 6.21]], "Zr": [[2.74, 8.61, 6.62], [9.83, 6.1, 4.23], [7.23, 3.66, 5.72], [0.57, 9.83, 9.84], [4.16, 2.15, 2.48], [3.99, 2.95, 10.21], [1.51, 7.62, 1.92], [9.76, 1.49, 7.65], [4.06, 2.97, 5.62], [10.03, 8.28, 6.83]]}}, "density": {"method": "The volume that VASP's r²SCAN+rVV10 gave after the learned potential's quench.", "known_error": "It was 4% from the measured density (root mean square) in 45 oxide glasses and dense films.", "g_per_cm3": 5.8}, "thermal_conductivity": {"method": "Calculated by the harmonic theory of Allen and Feldman, in r²SCAN+rVV10 without spin, by our plane-wave PAW DFT code. That relaxed the cell's atoms again at its volume, to 0.003 eV/Å, and found its force constants by perturbation theory, at 500 eV and Γ. They were interpolated to 4×4×4 wavevectors, with the long-ranged forces of the Born charges. A mode's diffusivity sums its couplings to the others by the heat flux, and we gave that sum's delta function a Gaussian's standard deviation of 1 meV, which is four spacings of the lower half of the modes. The modes have Bose–Einstein statistics, and the structure is frozen at every temperature. Anharmonicity, the long free paths of sound waves, any electrons' heat and a film's interfaces are left out.", "known_error": "It usually reads low, and it failed its check on films. For about 55 bulk oxide glasses at room temperature, it gave a median 0.8 of the measured value, and 0.65 to 1.1 for eight in ten. About a quarter of those were measured as diffusivities, which we multiplied by our own heat capacities. For 19 oxide and nitride films the median was 0.8 too, but that range was 0.5 to 1.6, and it predicted the changes between one laboratory's films no better than assuming none. In–Zn and In–Ga–Zn oxides read 0.45 to 0.75, and no oxide of Hf or Zr could be checked. Other temperatures are nearly unchecked, and the cold values can be much lower still, as Si₃N₄'s was at 100 K.", "cautions": ["Some of these results are doubtful; see the notes after them."], "at_300_k_w_per_m_k": 0.857, "along_x_y_and_z_at_300_k_w_per_m_k": [0.883, 0.807, 0.88], "by_temperature_w_per_m_k": {"100 K": 0.484, "150 K": 0.636, "200 K": 0.738, "250 K": 0.808, "300 K": 0.857, "400 K": 0.916, "500 K": 0.949, "600 K": 0.968}, "notes_on_the_results": {"cautions": ["In this cell, some interpolated modes away from Γ are imaginary, and are left out."]}}, "dielectric_response": {"method": "Perturbation theory in r²SCAN+rVV10 by our DFT code, on a shifted 2×2×2 mesh, with the ions' part from the harmonic modes at Γ. One soft mode can dominate that part in a cell.", "known_error": "These weren't themselves checked against measurements. In 356 oxide cells both constants were a median 2% above those of a method in VASP, whose static constant erred by about 25% against measured oxides. That one was 1.6 to 1.8 times too high for five of nine films with much La or Zr, and only 0.4 to 0.6 of the four highest measured constants, those of Nb₂O₅, SrTa₂O₆, LaLuO₃ and a bismuth borate.", "electronic_dielectric_constant": 4.13, "static_dielectric_constant": 18.1, "mean_born_charges_e": {"Ga": 3.01, "In": 3.25, "O": -2.25, "Zr": 5.11}}, "notes_on_the_results": {"remarks": ["1 of the 6 melts showed Bragg peaks at first, and ended amorphous only when cooled again, faster."]}, "run_times": ["r²SCAN+rVV10 relaxation, perturbation theory with a field and Allen–Feldman sums in our DFT code (100 atoms): 573 s on 16 vCPUs (AMD EPYC)."]}